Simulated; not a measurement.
{"formula": "KGdW2O8", "space_group": "C2/c", "property": "magnetocrystalline anisotropy and orbital moments", "method": {"name": "r²SCAN with spin–orbit coupling, in the projected form, by second variation, and then self-consistently", "program": "dft", "known_error": "On insulators of Gd and Eu in our tests, the results that passed our checks missed the measured anisotropy by up to 0.4 meV for each such atom. r²SCAN has no unique form for spins that can tilt. On 60 random magnets with small cells, in the DFT code but with older PAW data and coarser k-meshes, the spin–orbit part in its multicollinear form, which we trust less, differed from the projected form's by a median of 21%, and had the other sign for 6."}, "notes": ["These values belong to the calculated collinear order, which may well not be the real one, and another order would have others.", "A half-filled f shell has next to no orbital moment, so its own anisotropy is small. In our tests on gadolinium and on compounds of it and of europium, the results that passed our checks missed the measured anisotropy by up to 0.4 meV for each such atom in insulators, in r²SCAN, and by up to 1.8 in metals, in PBEsol.", "The anisotropy is for 0 K, and includes the dipolar energy. We haven't tested the orbital moments against measurements.", "The remaining notes are on the crystal's structure and ground state.", "In a wide-gap oxide of Ti, V, Nb, Ta, Mo or W, the gap in r²SCAN is typically 0 to 15% below the measured edge of absorption, by our tests.", "r²SCAN can choose the wrong magnetic order, or give one to a crystal that really has none."], "caution": "The crystal's structure or ground state is in some doubt; see the notes after the results.", "values": {"anisotropy_constant_MJ_per_m3": 0.017, "anisotropy_energy_meV_per_magnetic_atom": 0.017, "easy_axis": "[0.89 0 1]", "hard_axis": "[−0.21 0 1]", "direction_is_clear_of_the_known_error": false, "orbital_moments_μB": {"spins along [0.89 0 1]": {"Gd": 0.015}, "spins along b": {"Gd": 0.013}}}, "structure": {"cell": {"a": 10.718, "b": 10.46, "c": 7.593, "beta": 130.83}, "sites": [["K", "4e", 0, 0.2009, 0.25], ["Gd", "4e", 0, 0.7725, 0.25], ["W", "8f", 0.1954, 0.4993, 0.2361], ["O", "8f", 0.0241, 0.3928, 0.9729], ["O", "8f", 0.1274, 0.0796, 0.6875], ["O", "8f", 0.1904, 0.4256, 0.4428], ["O", "8f", 0.2277, 0.1568, 0.1293]], "relaxed_in": "r²SCAN", "starting_structure": "a measured one from the Crystallography Open Database"}, "ground_state": {"method": "r²SCAN", "program": "dft", "energy_above_hull_meV_per_atom": 0, "magnetic_order": "antiferromagnetic", "kind_of_order_is_decided_in_this_method": false}, "notes_on_the_results": {"notes": ["In the calculated order, spins are opposed in all of the Gd–Gd pairs at 4.09 Å. The real crystal's pattern can be another.", "Spin–orbit coupling is added to the collinear state by second variation, and then self-consistently. In r²SCAN the spin moments within atomic spheres are Gd ±6.87 μB. Without spin–orbit coupling, and on a rough k-mesh, the gap is about 4.2 eV. With the coupling, the narrowest in the self-consistent runs is 4.13 eV.", "The easiest direction comes out as [0.89 0 1]. Spins along b cost 0.0174 meV per magnetic atom more, and along [−0.21 0 1], the hardest, 0.2104. The barrier between the first two is K = 0.0173 MJ/m³, to within about 0.0026 from the k-points and their smearing. K is less than semilocal functionals can miss by for half-filled f shells, so which direction is easier isn't settled.", "In meV per magnetic atom, the energy along b less that along [0.89 0 1] is made of +0.104 from spin–orbit coupling in second variation, −0.003 from making it self-consistent and −0.084 from the dipolar fields between the atoms (without a sample's shape). Half the change in each element's spin–orbit energy is K +0.000, Gd +0.115, W −0.029, O +0.005. That splits what two elements cause together equally between them, and would add up to the first part if second order were exact.", "Orbital moments are means over a site's atoms, projected on orthogonalised (Löwdin) atomic orbitals, in second variation, and positive where parallel to the atom's spin.", "The dipolar part is summed over the spin density of the run without spin–orbit coupling. It leaves out each atom's field on itself, taking an atom to be all the points that lie nearest to it. With touching spheres as the atoms, it would be −0.082 meV per magnetic atom, in place of −0.084.", "In its projected form, r²SCAN sees the spin density only along the direction that is being tested, so a tilt of the spins away from that direction has no exchange field.", "The finest k-mesh has 216 points, with a smearing of 0.05 eV. The directions are compared by their free energies at that smearing. The PAW data and the cutoff, of 594 eV, are the defaults of the DFT code.", "The remaining notes are on the crystal's structure and ground state.", "The magnetic order is undecided, since the lowest states are too close to rank with confidence.", "The gap depends on the order: in r²SCAN and on the same k-points, another state, with a net moment of 7.0 μB per formula unit, has a gap that is 0.06 eV narrower."]}, "run_times": {"this_property": ["r²SCAN single point (24 atoms, 3×3×3 k-mesh, spin-polarised): 24 s on 16 vCPUs (Intel Xeon).", "NumPy and SciPy, dipolar sum over the spin density: 16 s on 16 vCPUs (Intel Xeon).", "r²SCAN single point with force-theorem magnetic anisotropy, continued from the converged state (24 atoms, 3×3×3 k-mesh, 6×6×6 k-mesh for the non-self-consistent bands, spin-polarised): 4.5 min on 16 vCPUs (Intel Xeon).", "r²SCAN+SOC single point, 4 runs (24 atoms, 6×6×6 k-mesh, non-collinear): 6.0 to 6.9 min each on 16 vCPUs (Intel Xeon), summing to 26 min.", "Together these used 8.3 vCPU-hours."]}}